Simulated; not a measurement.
{"material": "amorphous Ta₅₅Al₄₅ oxide", "nominal_atomic_percent": {"Al": 14.75, "O": 67.21, "Ta": 18.03}, "how_its_cells_were_made": "The learned potential PET-MAD-S 1.6 cooled 6 melts of about 98 atoms (starting temperature 3800 to 4400 K) at 85 to 96 K/ps, with its pressure corrected to DFT's, to 45% of their starting temperature, and then to 300 K in a few ps. VASP, in r²SCAN+rVV10 without spin, then relaxed each glass's atoms and volume at 0 K. Springs kept the hot anions from pairing. So fast a quench leaves more disorder than a real glass has, and the composition may really crystallise or unmix.", "cell": "Number 5 of 6. One cell's values scatter about the glass's.", "atoms_in_the_cell": {"Al": 14, "O": 66, "Ta": 18}, "structure": {"method": "A learned potential's quench, last relaxed in r²SCAN+rVV10 by our DFT code.", "cubic_cell_side_angstrom": 10.749, "positions_angstrom": {"Al": [[9.47, 4.62, 6.37], [2.37, 5.81, 2.89], [4.31, 4.91, 5.8], [0.89, 0.77, 4.27], [2.77, 8.21, 0.92], [2.59, 3.5, 4.55], [0.85, 7.57, 9.32], [8.82, 6.94, 5.02], [3.55, 10.62, 2.39], [1.03, 4.55, 8.77], [7.91, 10.22, 1.35], [9.89, 5.4, 3.23], [2.38, 8.99, 4.16], [0.25, 3.05, 2.75]], "O": [[0.02, 5.05, 7.45], [3.96, 9.53, 0.74], [7.24, 1.28, 5.11], [7.54, 8.09, 4.8], [8.55, 10.12, 6.32], [8.52, 5.62, 0.06], [3.0, 6.49, 1.29], [0.35, 9.99, 7.85], [5.67, 3.11, 0.57], [6.69, 3.23, 3.26], [5.49, 6.97, 3.4], [3.81, 3.18, 5.74], [9.81, 7.19, 3.32], [9.39, 9.88, 2.3], [8.06, 5.69, 3.78], [4.77, 1.09, 2.65], [2.39, 0.05, 3.75], [0.39, 9.61, 4.39], [2.75, 3.84, 0.53], [0.83, 4.89, 2.68], [7.15, 0.16, 8.42], [6.69, 9.66, 2.62], [5.18, 5.2, 10.07], [6.69, 0.57, 0.37], [10.33, 7.7, 0.67], [1.82, 7.04, 4.16], [0.34, 0.81, 6.0], [8.07, 2.86, 10.58], [8.91, 3.19, 5.63], [5.31, 7.26, 7.12], [2.83, 8.83, 5.89], [3.81, 9.62, 8.4], [9.49, 1.61, 8.3], [7.22, 4.39, 8.62], [2.23, 1.97, 7.32], [2.72, 0.83, 0.99], [1.56, 4.52, 5.52], [1.75, 8.79, 2.25], [1.9, 8.77, 10.21], [5.32, 1.53, 7.15], [3.58, 4.79, 3.75], [0.39, 2.36, 1.18], [4.06, 9.11, 3.39], [4.98, 4.44, 7.48], [5.66, 9.74, 5.7], [9.92, 7.79, 8.91], [5.97, 5.23, 5.38], [3.19, 6.21, 6.27], [3.78, 1.57, 9.4], [1.24, 5.89, 9.89], [1.57, 7.35, 7.64], [7.75, 8.68, 0.39], [10.18, 5.54, 5.01], [8.22, 5.9, 6.51], [7.91, 1.2, 2.42], [2.83, 4.29, 8.67], [9.37, 3.75, 2.88], [10.12, 1.5, 3.66], [3.56, 7.05, 9.22], [7.2, 6.98, 8.84], [0.73, 2.89, 9.27], [1.59, 2.42, 3.73], [6.48, 5.3, 1.54], [10.27, 7.72, 5.99], [1.46, 0.57, 9.6], [9.19, 0.09, 10.7]], "Ta": [[5.97, 8.74, 3.97], [10.28, 9.62, 6.19], [3.18, 10.46, 9.94], [0.56, 1.19, 7.94], [6.97, 4.44, 10.57], [1.2, 6.3, 5.93], [8.43, 2.32, 3.99], [3.36, 5.46, 10.2], [8.18, 1.15, 9.69], [6.33, 5.27, 3.39], [6.68, 0.26, 6.56], [6.56, 5.77, 7.47], [3.95, 2.69, 7.71], [10.56, 8.54, 2.28], [3.55, 7.92, 7.38], [8.56, 7.4, 10.13], [6.19, 1.83, 1.79], [1.83, 2.28, 0.09]]}}, "density": {"method": "The volume that VASP's r²SCAN+rVV10 gave after the learned potential's quench.", "known_error": "It was 4% from the measured density (root mean square) in 45 oxide glasses and dense films.", "g_per_cm3": 6.27}, "thermal_conductivity": {"method": "Calculated by the harmonic theory of Allen and Feldman, in r²SCAN+rVV10 without spin, by our plane-wave PAW DFT code. That relaxed the cell's atoms again at its volume, to 0.003 eV/Å, and found its force constants by perturbation theory, at 500 eV and Γ. They were interpolated to 4×4×4 wavevectors, with the long-ranged forces of the Born charges. A mode's diffusivity sums its couplings to the others by the heat flux, and we gave that sum's delta function a Gaussian's standard deviation of 1.3 meV, which is four spacings of the lower half of the modes. The modes have Bose–Einstein statistics, and the structure is frozen at every temperature. Anharmonicity, the long free paths of sound waves, any electrons' heat and a film's interfaces are left out.", "known_error": "It usually reads low, and it failed its check on films. For about 55 bulk oxide glasses at room temperature, it gave a median 0.8 of the measured value, and 0.65 to 1.1 for eight in ten. About a quarter of those were measured as diffusivities, which we multiplied by our own heat capacities. For 19 oxide and nitride films the median was 0.8 too, but that range was 0.5 to 1.6, and it predicted the changes between one laboratory's films no better than assuming none. In–Zn and In–Ga–Zn oxides read 0.45 to 0.75, and no oxide of Hf or Zr could be checked. Other temperatures are nearly unchecked, and the cold values can be much lower still, as Si₃N₄'s was at 100 K.", "at_300_k_w_per_m_k": 0.754, "along_x_y_and_z_at_300_k_w_per_m_k": [0.73, 0.786, 0.745], "by_temperature_w_per_m_k": {"100 K": 0.35, "150 K": 0.5, "200 K": 0.611, "250 K": 0.693, "300 K": 0.754, "400 K": 0.833, "500 K": 0.88, "600 K": 0.909}}, "dielectric_response": {"method": "Perturbation theory in r²SCAN+rVV10 by our DFT code, on a shifted 2×2×2 mesh, with the ions' part from the harmonic modes at Γ. One soft mode can dominate that part in a cell.", "known_error": "These weren't themselves checked against measurements. In 356 oxide cells both constants were a median 2% above those of a method in VASP, whose static constant erred by about 25% against measured oxides. That one was 1.6 to 1.8 times too high for five of nine films with much La or Zr, and only 0.4 to 0.6 of the four highest measured constants, those of Nb₂O₅, SrTa₂O₆, LaLuO₃ and a bismuth borate.", "electronic_dielectric_constant": 3.77, "static_dielectric_constant": 15.1, "mean_born_charges_e": {"Al": 3.15, "O": -2.22, "Ta": 5.71}}, "run_times": ["r²SCAN+rVV10 relaxation, perturbation theory with a field and Allen–Feldman sums in our DFT code (98 atoms): 476 s on 16 vCPUs (AMD EPYC)."]}